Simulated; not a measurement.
{"series": "The Si–Ti system: Hall coefficients", "what_changes": "the structure, and the share of Ti where the formulas differ", "about": "These values are gathered from the members' own records, and the series may have further members that aren't given here. A pair of members is compared in the methods that have both. The methods disagree on it if two put it in opposite orders, each by more than any stated margin, and it's otherwise too close to tell if one is within that margin. Signs are counted likewise. A percentage is null where the mean size is within the margin. Agreement between methods doesn't show that they're right.", "quantities": [{"quantity": "the mean weak-field Hall coefficient at 295 K, for equal mean free paths, in 1e-10 m³/C", "methods_and_checks": ["Plane-wave PAW DFT, on perfect crystals at zero pressure, some of which may really be disordered, or stable only at another pressure or temperature. The main method is r²SCAN. Every method takes the main one's 0 K lattice. The transport is semiclassical, and the scattering isn't calculated: all states are assumed to have equal paths. The mean is a third of the Hall tensor's trace, and is negative for electrons. Our Hall coefficients missed their lab check, which was fixed beforehand for equal paths. In 15 nonmagnetic compounds at room temperature, two of them silicides and none an aluminide, the main method's differed from the measured ones by a median 59%, with one sign wrong, and 5 of 14 elements' signs were wrong too. For equal times the compounds' differed by 57%, with no sign wrong. With the phonons' own scattering they differed by 39%, with no sign wrong, in the 14 that gave a value. Most of the measurements are of films or were read off figures, and three doubtful ones were left out. Other studies of three of our worst misses, which we looked for only afterwards, differ from those used by up to tenfold and lie nearer to ours, so these figures may overstate our errors up to twofold."], "members": [{"member": "TiSi2 (Cmcm)", "note": "For a field along at least one axis, the Hall coefficient's sign depends on the scattering. In r²SCAN its bands' parts of the mean Hall coefficient for equal paths nearly cancel, so unequal scattering could change even its sign. In r²SCAN its ρλ differs 2.3-fold between directions, so a polycrystal's Hall coefficient can lie far from this mean.", "r²SCAN": -3.28, "PBEsol": -3.22, "LAK": -3.31, "HSE06": -3.08}, {"member": "TiSi2 (Fddd)", "note": "In HSE06 the program warned of a possible lower state, with a gap or unpaired spins, though true metals can get that warning too. None was searched for. The mean Hall coefficient's sign depends on the scattering: r²SCAN's for equal paths is the opposite of that for equal times and the phonons' own scattering in r²SCAN, and so may be wrong.", "r²SCAN": 1.92, "PBEsol": 1.96, "LAK": 1.92, "HSE06": 1.9}, {"member": "TiSi (Pnma)", "note": "For a field along at least one axis, the Hall coefficient's sign depends on the scattering. In r²SCAN its bands' parts of the mean Hall coefficient for equal paths nearly cancel, so unequal scattering could change even its sign.", "r²SCAN": -9.28, "PBEsol": -8.74, "LAK": -10.2, "HSE06": -12.4}, {"member": "Ti5Si3 (P6_3/mcm)", "note": "In HSE06 the program warned of a possible lower state, with a gap or unpaired spins, though true metals can get that warning too. None was searched for. In r²SCAN its bands' parts of the mean Hall coefficient for equal paths nearly cancel, so unequal scattering could change even its sign.", "r²SCAN": 0.603, "PBEsol": 0.515, "LAK": 0.588, "HSE06": 3.13}], "agreement": {"margin": 0.05, "all methods": {"on_each_member's_sign": {"agree": 4, "disagree": 0}, "on_each_pair's_order": {"agree": 5, "disagree": 1}}, "PBEsol against r²SCAN": {"on_each_member's_sign": {"agree": 4, "disagree": 0}, "on_each_pair's_order": {"agree": 6, "disagree": 0}, "mean_difference": 0.138, "mean_absolute_difference_as_percent_of_the_mean_size": 4.8, "mean_absolute_difference_in_changes_between_members_as_percent_of_their_mean_size": 5.1}, "LAK against r²SCAN": {"on_each_member's_sign": {"agree": 4, "disagree": 0}, "on_each_pair's_order": {"agree": 6, "disagree": 0}, "mean_difference": -0.241, "mean_absolute_difference_as_percent_of_the_mean_size": 6.4, "mean_absolute_difference_in_changes_between_members_as_percent_of_their_mean_size": 7.4}, "HSE06 against r²SCAN": {"on_each_member's_sign": {"agree": 4, "disagree": 0}, "on_each_pair's_order": {"agree": 5, "disagree": 1}, "mean_difference": -0.103, "mean_absolute_difference_as_percent_of_the_mean_size": 38.9, "mean_absolute_difference_in_changes_between_members_as_percent_of_their_mean_size": 45.8}}}, {"quantity": "the mean weak-field Hall coefficient at 295 K, for equal relaxation times, in 1e-10 m³/C", "methods_and_checks": ["Plane-wave PAW DFT, on perfect crystals at zero pressure, some of which may really be disordered, or stable only at another pressure or temperature. The main method is r²SCAN. Every method takes the main one's 0 K lattice. The transport is semiclassical, and the scattering isn't calculated: all states are assumed to have equal times. The mean is a third of the Hall tensor's trace, and is negative for electrons. Our Hall coefficients missed their lab check, which was fixed beforehand for equal paths. In 15 nonmagnetic compounds at room temperature, two of them silicides and none an aluminide, the main method's differed from the measured ones by a median 59%, with one sign wrong, and 5 of 14 elements' signs were wrong too. For equal times the compounds' differed by 57%, with no sign wrong. With the phonons' own scattering they differed by 39%, with no sign wrong, in the 14 that gave a value. Most of the measurements are of films or were read off figures, and three doubtful ones were left out. Other studies of three of our worst misses, which we looked for only afterwards, differ from those used by up to tenfold and lie nearer to ours, so these figures may overstate our errors up to twofold."], "members": [{"member": "TiSi2 (Cmcm)", "note": "For a field along at least one axis, the Hall coefficient's sign depends on the scattering. In r²SCAN its bands' parts of the mean Hall coefficient for equal paths nearly cancel, so unequal scattering could change even its sign. In r²SCAN its ρλ differs 2.3-fold between directions, so a polycrystal's Hall coefficient can lie far from this mean.", "r²SCAN": -6.35, "PBEsol": -6.19, "LAK": -6.29, "HSE06": -6.63}, {"member": "TiSi2 (Fddd)", "note": "In HSE06 the program warned of a possible lower state, with a gap or unpaired spins, though true metals can get that warning too. None was searched for. The mean Hall coefficient's sign depends on the scattering: r²SCAN's for equal paths is the opposite of that for equal times and the phonons' own scattering in r²SCAN, and so may be wrong.", "r²SCAN": -0.666, "PBEsol": -0.703, "LAK": -0.603, "HSE06": -0.701}, {"member": "TiSi (Pnma)", "note": "For a field along at least one axis, the Hall coefficient's sign depends on the scattering. In r²SCAN its bands' parts of the mean Hall coefficient for equal paths nearly cancel, so unequal scattering could change even its sign.", "r²SCAN": -13.3, "PBEsol": -12.5, "LAK": -14.5, "HSE06": -17.5}, {"member": "Ti5Si3 (P6_3/mcm)", "note": "In HSE06 the program warned of a possible lower state, with a gap or unpaired spins, though true metals can get that warning too. None was searched for. In r²SCAN its bands' parts of the mean Hall coefficient for equal paths nearly cancel, so unequal scattering could change even its sign.", "r²SCAN": 2.24, "PBEsol": 2.24, "LAK": 2.34, "HSE06": 4.23}], "agreement": {"margin": 0.05, "all methods": {"on_each_member's_sign": {"agree": 4, "disagree": 0}, "on_each_pair's_order": {"agree": 6, "disagree": 0}}, "PBEsol against r²SCAN": {"on_each_member's_sign": {"agree": 4, "disagree": 0}, "on_each_pair's_order": {"agree": 6, "disagree": 0}, "mean_difference": 0.231, "mean_absolute_difference_as_percent_of_the_mean_size": 4.4, "mean_absolute_difference_in_changes_between_members_as_percent_of_their_mean_size": 5.1}, "LAK against r²SCAN": {"on_each_member's_sign": {"agree": 4, "disagree": 0}, "on_each_pair's_order": {"agree": 6, "disagree": 0}, "mean_difference": -0.244, "mean_absolute_difference_as_percent_of_the_mean_size": 6.3, "mean_absolute_difference_in_changes_between_members_as_percent_of_their_mean_size": 7.5}, "HSE06 against r²SCAN": {"on_each_member's_sign": {"agree": 4, "disagree": 0}, "on_each_pair's_order": {"agree": 6, "disagree": 0}, "mean_difference": -0.631, "mean_absolute_difference_as_percent_of_the_mean_size": 28.8, "mean_absolute_difference_in_changes_between_members_as_percent_of_their_mean_size": 36.0}}}, {"quantity": "the mean weak-field Hall coefficient at 295 K, for the phonons' own scattering, in 1e-10 m³/C", "methods_and_checks": ["Plane-wave PAW DFT, on perfect crystals at zero pressure, some of which may really be disordered, or stable only at another pressure or temperature. The main method is r²SCAN. The linearised Boltzmann equation was solved at 295 K, at each functional's own 0 K lattice and without spin–orbit coupling, with harmonic phonons and their couplings from density-functional perturbation theory. It leaves out thermal expansion, anharmonicity, defects and all other scattering. The mean is a third of the Hall tensor's trace, and is negative for electrons. Our Hall coefficients missed their lab check, which was fixed beforehand for equal paths. In 15 nonmagnetic compounds at room temperature, two of them silicides and none an aluminide, the main method's differed from the measured ones by a median 59%, with one sign wrong, and 5 of 14 elements' signs were wrong too. For equal times the compounds' differed by 57%, with no sign wrong. With the phonons' own scattering they differed by 39%, with no sign wrong, in the 14 that gave a value. Most of the measurements are of films or were read off figures, and three doubtful ones were left out. Other studies of three of our worst misses, which we looked for only afterwards, differ from those used by up to tenfold and lie nearer to ours, so these figures may overstate our errors up to twofold."], "members": [{"member": "TiSi2 (Cmcm)", "note": "In r²SCAN its ρλ differs 2.3-fold between directions, so a polycrystal's Hall coefficient can lie far from this mean.", "r²SCAN": -6.86}, {"member": "TiSi2 (Fddd)", "note": "In HSE06 the program warned of a possible lower state, with a gap or unpaired spins, though true metals can get that warning too. None was searched for.", "r²SCAN": -0.402}, {"member": "TiSi (Pnma)", "r²SCAN": -13.4}]}, {"quantity": "the transverse magnetoresistance at 295 K, in 10 T and for a path of 10 nm, in %", "methods_and_checks": ["Plane-wave PAW DFT, on perfect crystals at zero pressure, some of which may really be disordered, or stable only at another pressure or temperature. The main method is r²SCAN. Every method takes the main one's 0 K lattice. The transport is semiclassical, and the scattering isn't calculated: all states are assumed to have equal paths. It's a mean over three axes at right angles, and has no lab check."], "members": [{"member": "TiSi2 (Cmcm)", "r²SCAN": 2.4, "PBEsol": 2.5, "LAK": 2.3, "HSE06": 2.5}, {"member": "TiSi2 (Fddd)", "note": "In HSE06 the program warned of a possible lower state, with a gap or unpaired spins, though true metals can get that warning too. None was searched for.", "r²SCAN": 0.57, "PBEsol": 0.57, "LAK": 0.57, "HSE06": 0.57}, {"member": "TiSi (Pnma)", "r²SCAN": 4.3, "PBEsol": 4.0, "LAK": 4.5, "HSE06": 5.1}, {"member": "Ti5Si3 (P6_3/mcm)", "note": "In HSE06 the program warned of a possible lower state, with a gap or unpaired spins, though true metals can get that warning too. None was searched for.", "r²SCAN": 1.0, "PBEsol": 0.99, "LAK": 1.1, "HSE06": 1.1}], "agreement": {"margin": 0.01, "all methods": {"on_each_member's_sign": {"agree": 4, "disagree": 0}, "on_each_pair's_order": {"agree": 6, "disagree": 0}}, "PBEsol against r²SCAN": {"on_each_member's_sign": {"agree": 4, "disagree": 0}, "on_each_pair's_order": {"agree": 6, "disagree": 0}, "mean_difference": -0.0525, "mean_absolute_difference_as_percent_of_the_mean_size": 5.0, "mean_absolute_difference_in_changes_between_members_as_percent_of_their_mean_size": 9.6}, "LAK against r²SCAN": {"on_each_member's_sign": {"agree": 4, "disagree": 0}, "on_each_pair's_order": {"agree": 6, "disagree": 0}, "mean_difference": 0.05, "mean_absolute_difference_as_percent_of_the_mean_size": 4.8, "mean_absolute_difference_in_changes_between_members_as_percent_of_their_mean_size": 7.9}, "HSE06 against r²SCAN": {"on_each_member's_sign": {"agree": 4, "disagree": 0}, "on_each_pair's_order": {"agree": 6, "disagree": 0}, "mean_difference": 0.25, "mean_absolute_difference_as_percent_of_the_mean_size": 12.1, "mean_absolute_difference_in_changes_between_members_as_percent_of_their_mean_size": 19.1}}}]}